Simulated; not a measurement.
{"series": "Capture at the levels of F_O–Mg_Hf in Hf₀.₅Zr₀.₅O₂ in hafnia's polar orthorhombic form, with Hf and Zr in alternate (001) planes", "what_changes": "the charge", "about": "These values are gathered from the members' own records, and the series may have further members that aren't given here. A pair of members is compared in the methods that have both. The methods disagree on it if two put it in opposite orders, each by more than any stated margin, and it's otherwise too close to tell if one is within that margin. Signs are counted likewise. A percentage is null where the mean size is within the margin. Agreement between methods doesn't show that they're right.", "quantities": [{"quantity": "the level above the valence band, in eV", "methods_and_checks": ["DFT, in supercells of 120 to 224 sites, with the screened hybrid HSE06, r²SCAN with 1/ε∞ of exact exchange (DD-r²SCAN), the middle-range hybrid HISS and plain r²SCAN. Each has its own band edges and its own curves, along the line between the two charges' minima. A small v is a vacancy. HSE06's levels passed their lab check, missing 55 measured ones, mostly in Si, Ge and GaN, by 0.13 eV on average (10% of the gap), while HISS's and r²SCAN's failed it. HSE06's differences within a host missed by 0.14 eV, nearly their own mean size, its only three in oxides were about 0.4 eV too shallow, and no gate oxide or silicon nitride was checked."], "members": [{"member": "(+1/0)", "note": "It lies on site 1 of O's 4 kinds (1 Hf and 2 Zr at a mean 2.11 Å in the crystal). 0 is never the stable charge. Its own record has further notes.", "HSE06": 1.73, "DD-r²SCAN": 1.84, "HISS": 2.22, "r²SCAN": 0.67}, {"member": "(0/-1)", "note": "It lies on site 2 of O's 4 kinds (2 Hf and 1 Zr at a mean 2.11 Å in the crystal). 0 is never the stable charge. Its own record has further notes.", "HSE06": 0.76, "DD-r²SCAN": 1.18, "HISS": 1.32, "r²SCAN": 0.09}], "agreement": {"margin": 0.03, "all methods": {"on_each_member's_sign": {"agree": 2, "disagree": 0}, "on_each_pair's_order": {"disagree": 0}}, "DD-r²SCAN against HSE06": {"on_each_member's_sign": {"agree": 2, "disagree": 0}, "on_each_pair's_order": {"disagree": 0}, "mean_difference": 0.265, "mean_absolute_difference_as_percent_of_the_mean_size": 21.3, "mean_absolute_difference_in_changes_between_members_as_percent_of_their_mean_size": 32.0}, "HISS against HSE06": {"on_each_member's_sign": {"agree": 2, "disagree": 0}, "on_each_pair's_order": {"disagree": 0}, "mean_difference": 0.525, "mean_absolute_difference_as_percent_of_the_mean_size": 42.2, "mean_absolute_difference_in_changes_between_members_as_percent_of_their_mean_size": 7.2}, "r²SCAN against HSE06": {"on_each_member's_sign": {"agree": 2, "disagree": 0}, "on_each_pair's_order": {"disagree": 0}, "mean_difference": -0.865, "mean_absolute_difference_as_percent_of_the_mean_size": 69.5, "mean_absolute_difference_in_changes_between_members_as_percent_of_their_mean_size": 40.2}}}, {"quantity": "the mean of the two charges' relaxation energies, in eV", "methods_and_checks": ["DFT, in supercells of 120 to 224 sites, with the screened hybrid HSE06, r²SCAN with 1/ε∞ of exact exchange (DD-r²SCAN), the middle-range hybrid HISS and plain r²SCAN. Each has its own band edges and its own curves, along the line between the two charges' minima. A small v is a vacancy. These missed their lab check: 20 in HSE06, mostly in GaN, were too large by 0.17 eV on average (53% of their mean), as an offset and not a factor, though changes within a host were good to 28%."], "members": [{"member": "(+1/0)", "note": "It lies on site 1 of O's 4 kinds (1 Hf and 2 Zr at a mean 2.11 Å in the crystal). 0 is never the stable charge. Its own record has further notes. HSE06's, DD-r²SCAN's, HISS's and r²SCAN's rest on an extended curve. In HSE06, DD-r²SCAN and r²SCAN the relaxation energy of F_O–Mg_Hf(+1) is from a calculated point that the curves leave out, where the carrier has partly spread.", "HSE06": 3.62, "DD-r²SCAN": 3.76, "HISS": 4.4}, {"member": "(0/-1)", "note": "It lies on site 2 of O's 4 kinds (2 Hf and 1 Zr at a mean 2.11 Å in the crystal). 0 is never the stable charge. Its own record has further notes. HSE06's, DD-r²SCAN's and r²SCAN's rest on an extended curve.", "HSE06": 1.27, "DD-r²SCAN": 1.37, "HISS": 1.5}]}, {"quantity": "the classical barrier to capturing an electron, in eV, where the level is in the gap and the curves give one under 2.5", "methods_and_checks": ["DFT, in supercells of 120 to 224 sites, with the screened hybrid HSE06, r²SCAN with 1/ε∞ of exact exchange (DD-r²SCAN), the middle-range hybrid HISS and plain r²SCAN. Each has its own band edges and its own curves, along the line between the two charges' minima. A small v is a vacancy. These missed their lab check: half of 16 in HSE06 were 0.12 to 2.3 eV where the measured activation energy is under 0.09, so a high one doesn't show that the real capture is slow."], "members": [{"member": "(+1/0)", "note": "It lies on site 1 of O's 4 kinds (1 Hf and 2 Zr at a mean 2.11 Å in the crystal). 0 is never the stable charge. Its own record has further notes. HSE06's, DD-r²SCAN's, HISS's and r²SCAN's rest on an extended curve.", "HSE06": 0.01, "DD-r²SCAN": 0.0, "HISS": 0.03, "r²SCAN": 0.0}, {"member": "(0/-1)", "note": "It lies on site 2 of O's 4 kinds (2 Hf and 1 Zr at a mean 2.11 Å in the crystal). 0 is never the stable charge. Its own record has further notes."}]}, {"quantity": "the classical barrier to capturing a hole, in eV, where the level is in the gap and the curves give one under 2.5", "methods_and_checks": ["DFT, in supercells of 120 to 224 sites, with the screened hybrid HSE06, r²SCAN with 1/ε∞ of exact exchange (DD-r²SCAN), the middle-range hybrid HISS and plain r²SCAN. Each has its own band edges and its own curves, along the line between the two charges' minima. A small v is a vacancy. These missed their lab check: half of 16 in HSE06 were 0.12 to 2.3 eV where the measured activation energy is under 0.09, so a high one doesn't show that the real capture is slow."], "members": [{"member": "(+1/0)", "note": "It lies on site 1 of O's 4 kinds (1 Hf and 2 Zr at a mean 2.11 Å in the crystal). 0 is never the stable charge. Its own record has further notes."}, {"member": "(0/-1)", "note": "It lies on site 2 of O's 4 kinds (2 Hf and 1 Zr at a mean 2.11 Å in the crystal). 0 is never the stable charge. Its own record has further notes. HSE06's, DD-r²SCAN's and r²SCAN's rest on an extended curve.", "HSE06": 0.04, "DD-r²SCAN": 0.0, "HISS": 0.0}]}]}